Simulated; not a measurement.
{"property": "segregation of a dopant, solute or vacancy to a planar fault", "host": "Al", "host_structure": "fcc", "fault": "intrinsic stacking fault on (1 1 1)", "guest": "Mo on a site of Al", "series": ["Guests on sites of Al at the intrinsic stacking fault on (1 1 1) in fcc Al"], "definition": "A segregation energy is that of the cell with the guest at a site, less that with it at the reference, 12.7 Å from the fault's middle. A negative one means that the fault binds the guest.", "method": "r²SCAN in VASP 6.6.1, with plane waves and PAW, in a fixed periodic cell of 132 sites, in which the faults lie 25 Å apart and the guest 9.8 Å from its images. The learned potential PET-MAD, which knows no charge, relaxed 15 starts, with the guest or its neighbours pushed off each site. r²SCAN relaxed every atom, from each ideal site, with no shake to break a start's symmetry. It took the PAW files Al and Mo_sv, and our own optimiser moved the atoms. Any Bader charges are critic2's, on VASP's grid, and any moments are within the PAW spheres. The plane waves had a cutoff of 350 eV, with Gaussian smearing of 0.2 eV, and energies are taken to zero width. It was relaxed on 4×4×1 k-points, and its energy is on 10×10×3. Each final structure was run with and without spin, on the coarser mesh, and the lower state kept. PBEsol and RPBE repeated the main sites as single points on r²SCAN's structures, at 350 and 350 eV. The structures were scaled by 1.007 for PBEsol and 1.018 for RPBE, which brings the pure host to that functional's own volume. There is no spin–orbit coupling, and no vibration or temperature. Neighbours are listed out to 3.44 Å, or to 1.22 times the nearest one's distance if that is more. The clean fault's and the perfect crystal's values are from smaller cells, with their own meshes and cutoffs.", "known_errors": "No segregation energy has been checked directly. The changes that they imply in an intrinsic fault's energy missed their check against four measured alloys of Cu and Ag, with 5 to 10% of solute: all fell, as measured, but the median error was 75% (8 mJ/m²), and the three of Cu fell too far. Wider or longer cells, or denser k-meshes, moved the energies of ten substitutional solutes in nonmagnetic elemental metals by 0.005 eV (5%) on average, and at most by 0.02. Larger cells weren't tried in compounds. A search with three times the starts and no symmetry changed one of 13 cases drawn at random, none of them an interstitial, by over 0.01 eV. That was Ni in TiN, by 0.06, which can leave its site in several directions. A metal's expansion is an estimate, corrected by the finer mesh's stress and a guessed stiffness, and can differ by 0.05 Å from its relaxed structure's. Any checks and tests that are quoted were made in another program, our DFT code, on like cells. On six nonmagnetic solutes in metals, the two programs' segregation energies differed on average by 0.005 eV (6%) in r²SCAN, and 0.006 (9%) in PBEsol and RPBE.", "doubts": ["Some of these results are doubtful; see the notes after them."], "segregation_energy_on_the_site_nearest_the_fault's_middle_eV": {"r2SCAN": -0.033, "PBEsol": 0.026, "RPBE": 0.029}, "agreement": "The methods disagree on the sign. They span 0.062, or 211% of their mean size.", "lowest_site_near_the_fault": {"height_ang": -5.78, "segregation_energy_eV": {"r2SCAN": -0.064, "PBEsol": -0.07, "RPBE": -0.071}}, "sites": [{"height_ang": -1.17, "segregation_energy_eV": {"r2SCAN": -0.033, "PBEsol": 0.026, "RPBE": 0.029}, "r2SCAN": {"without_the_guest": {"stacking": "hexagonal", "neighbours_ang": "6 Al at 2.821, 3 Al at 2.832, 3 Al at 2.846"}, "neighbours_ang": "3 Al at 2.775, 6 Al at 2.790, 3 Al at 2.796", "move_off_the_site_ang": 0.05, "bader_charge_e": -1.9, "segregation_on_the_coarser_mesh_eV": -0.023}}, {"height_ang": -3.48, "segregation_energy_eV": {"r2SCAN": 0.056, "PBEsol": 0.103, "RPBE": 0.106}, "r2SCAN": {"without_the_guest": {"stacking": "cubic", "neighbours_ang": "3 Al at 2.816, 6 Al at 2.821, 3 Al at 2.832"}, "neighbours_ang": "3 Al at 2.769, 6 Al at 2.785, 3 Al at 2.797", "move_off_the_site_ang": 0.06, "bader_charge_e": -1.9, "segregation_on_the_coarser_mesh_eV": 0.084}}, {"height_ang": -5.78, "segregation_energy_eV": {"r2SCAN": -0.064, "PBEsol": -0.07, "RPBE": -0.071}, "r2SCAN": {"without_the_guest": {"stacking": "cubic", "neighbours_ang": "3 Al at 2.816, 9 Al at 2.821"}, "neighbours_ang": "3 Al at 2.757, 6 Al at 2.778, 3 Al at 2.786", "move_off_the_site_ang": 0.03, "bader_charge_e": -2.0, "segregation_on_the_coarser_mesh_eV": -0.037}}, {"height_ang": -10.39, "segregation_energy_eV": {"r2SCAN": -0.08}, "r2SCAN": {"without_the_guest": {"stacking": "cubic", "neighbours_ang": "12 Al at 2.822"}, "neighbours_ang": "6 Al at 2.773, 6 Al at 2.781", "move_off_the_site_ang": 0.0, "bader_charge_e": -2.0, "segregation_on_the_coarser_mesh_eV": -0.074}}, {"height_ang": -12.69, "role": "the reference", "stands_at_eV": 0.0, "r2SCAN": {"without_the_guest": {"stacking": "cubic", "neighbours_ang": "12 Al at 2.822"}, "neighbours_ang": "6 Al at 2.774, 6 Al at 2.781", "move_off_the_site_ang": 0.0, "bader_charge_e": -2.0}}], "change_in_the_fault's_energy_for_each_percent_of_those_sites_mJ_per_m2": {"about": "It's an estimate for dilute guests spread at random, with no segregation. One part sums the energies on the 6 atomic planes of Al nearest the fault, and is uncertain by about 11.2, from the reference alone. The other is from the clean fault's energies in our DFT code under biaxial strains of ±2%, as each per cent changes the lattice by −0.052%, taken as alike along all axes.", "r2SCAN": -1.9, "its_parts": {"from_the_sites": -1.9, "from_the_lattice": 0.0}}, "relaxation_volume_at_the_reference_from_the_cell's_pressure_r2SCAN_ang3": -2.5, "clean_fault_r2SCAN": {"energy_mJ_per_m2": 161, "expansion_along_the_normal_ang": 0.05, "volume_for_each_site_ang3": 15.9}, "perfect_crystal_r2SCAN": {"space_group": "Fm-3m (225)", "unstrained_cell_to_which_the_indices_refer": {"a_ang": 3.989, "b_ang": 3.989, "c_ang": 3.989, "alpha": 90.0, "beta": 90.0, "gamma": 90.0}, "bulk_modulus_at_fixed_shape_and_sites_GPa": 93}, "structures_r2SCAN": {"about": "The atoms are those nearest the guest, in Å from it, with z along the fault's normal.", "cell_ang": [[8.462, -4.885, 0.0], [0.0, 9.771, 0.0], [0.0, 0.0, 25.387]], "at_a_height_of_-1.17_ang": ["Mo 0.000 0.000 0.000", "Al 1.405 0.811 2.251", "Al 0.000 -1.623 2.251", "Al -1.405 0.811 2.251", "Al 1.374 2.427 -0.044", "Al 2.789 -0.024 -0.044", "Al -1.415 -2.403 -0.044", "Al 1.415 -2.403 -0.044", "Al -2.789 -0.024 -0.044", "Al -1.374 2.427 -0.044", "Al 1.388 0.801 -2.291", "Al 0.000 -1.603 -2.291", "Al -1.388 0.801 -2.291", "Al -2.880 -1.663 2.297", "Al 2.880 -1.663 2.297", "Al 0.000 3.325 2.297", "Al -2.875 -1.660 -2.367", "Al 2.875 -1.660 -2.367", "Al 0.000 3.320 -2.367", "Al 0.000 0.000 4.589", "Al 2.794 3.247 2.259", "Al 4.209 0.796 2.259", "Al -1.415 -4.043 2.259", "Al 1.415 -4.043 2.259", "Al -4.209 0.796 2.259", "Al -2.794 3.247 2.259", "Al 2.786 3.242 -2.349", "Al 4.201 0.791 -2.349", "Al -1.415 -4.034 -2.349", "Al 1.415 -4.034 -2.349"], "at_the_reference": ["Mo 0.000 0.000 0.000", "Al 1.391 0.803 -2.262", "Al -1.391 -0.803 2.262", "Al 1.391 -0.803 2.262", "Al 0.000 -1.607 -2.262", "Al 0.000 1.607 2.262", "Al -1.391 0.803 -2.262", "Al 1.391 2.408 0.000", "Al 2.781 0.000 0.000", "Al -1.391 -2.408 0.000", "Al 1.391 -2.408 0.000", "Al -2.781 0.000 0.000", "Al -1.391 2.408 0.000", "Al 2.870 1.657 2.312", "Al -2.870 -1.657 -2.312", "Al 0.000 -3.314 2.312", "Al 2.870 -1.657 -2.312", "Al -2.870 1.657 2.312", "Al 0.000 3.314 -2.312", "Al -4.200 -0.793 2.299", "Al 2.787 3.241 -2.299", "Al -2.787 -3.241 2.299", "Al 4.200 0.793 -2.299", "Al -1.413 -4.034 -2.299", "Al 2.787 -3.241 2.299", "Al 1.413 -4.034 -2.299", "Al 4.200 -0.793 2.299", "Al -4.200 0.793 -2.299", "Al -1.413 4.034 2.299", "Al -2.787 3.241 -2.299"]}, "notes_on_the_results": {"doubts": ["The two farthest sites differ by 0.080 eV, or 125% of the largest energy near the fault, so the reference is that uncertain."]}, "run_times": ["r²SCAN relaxation of the perfect crystal, in VASP (1 atoms): 258 s on 16 vCPUs (AMD EPYC).", "r²SCAN relaxation of a fault, with single points of it and of the perfect crystal, in VASP (11 atoms): 968 s on 32 vCPUs (AMD EPYC).", "a search of a guest's sites and forms on the learned potential PET-MAD (132 atoms): 45 s on 16 vCPUs (Intel Xeon).", "r²SCAN runs of the wide cell without a guest, in VASP, 2 runs (132 atoms): 2,432 to 4,060 s each on 32 vCPUs (AMD EPYC).", "r²SCAN relaxation and single point of a guest at one site, in VASP, 5 runs (132 atoms): 3,521 to 6,924 s each on 32 vCPUs (AMD EPYC, Intel Xeon).", "PBEsol search for the perfect crystal's volume, in VASP (1 atoms): 50 s on 16 vCPUs (AMD EPYC).", "PBEsol single points on r²SCAN's structures, in VASP, 4 runs (132 atoms): 1,719 to 3,079 s each on 32 vCPUs (AMD EPYC).", "RPBE search for the perfect crystal's volume, in VASP (1 atoms): 55 s on 16 vCPUs (AMD EPYC).", "RPBE single points on r²SCAN's structures, in VASP, 4 runs (132 atoms): 1,637 to 2,904 s each on 32 vCPUs (AMD EPYC)."]}